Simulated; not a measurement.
{"formula": "Zr5S2", "space_group": "C2/c", "property": "electric field gradients and quadrupole couplings", "method": {"name": "r²SCAN", "program": "dft", "known_error": "In our tests on 74 crystals, 83 quadrupole couplings of various elements lay typically 10% from the measured ones, and within 25% four times in five, though small ones can be far off."}, "notes": ["The gradients are for atoms at rest. Vzz is the tensor's principal value of largest size. A coupling is the size of eQVzz/h, for the isotope's tabulated quadrupole moment Q (Stone, IAEA, INDC(NDS)-0833, 2021). A site's number counts its element's sites in the structure's order."], "caution": "Some of these results are doubtful; see the notes after them.", "values": {"sites": {"Zr1": {"Vzz_1e21_V_per_m2": 1.98, "asymmetry": 0.89, "isotope": "91Zr", "quadrupole_coupling_size_MHz": 8.44, "highest_NQR_line_MHz": 2.27}, "Zr2": {"Vzz_1e21_V_per_m2": -7.06, "asymmetry": 0.81, "isotope": "91Zr", "quadrupole_coupling_size_MHz": 30.0, "highest_NQR_line_MHz": 8.19}, "Zr3": {"Vzz_1e21_V_per_m2": -7.45, "asymmetry": 0.42, "isotope": "91Zr", "quadrupole_coupling_size_MHz": 31.7, "highest_NQR_line_MHz": 9.2}, "S": {"Vzz_1e21_V_per_m2": 3.18, "asymmetry": 0.33, "Vzz_axis": "at 86° to its shortest bond (to Zr)", "isotope": "33S", "quadrupole_coupling_size_MHz": 5.33, "highest_NQR_line_MHz": 2.71}}}, "structure": {"cell": {"a": 13.926, "b": 6.188, "c": 6.437, "beta": 97.58}, "sites": [["Zr", "4e", 0, 0.0897, 0.25], ["Zr", "8f", 0.0956, 0.4144, 0.9296], ["Zr", "8f", 0.2155, 0.1172, 0.2802], ["S", "8f", 0.1052, 0.2065, 0.5881]], "relaxed_in": "r²SCAN", "starting_structure": "a calculated one from the Alexandria database"}, "ground_state": {"method": "r²SCAN", "program": "dft", "energy_above_hull_meV_per_atom": 58, "magnetic_order": "none"}, "notes_on_the_results": {"notes": ["By Löwdin's projections, S's p orbital along the axis of Vzz holds 1.49 electrons, and the two across it 1.50 each on average. These counts move charge from anions to cations, so they compare only between sites with like neighbours, and to about 0.03 electron. In our tests an imbalance of under 0.2 electron followed the gradient poorly.", "At Zr1, Zr2 and Zr3, a coarser mesh of k-points may change the gradient by up to a quarter, or by 0.04 × 10²¹ V/m² where it is small.", "Where the asymmetry is near 1, Vzz's sign and axis say little."]}, "run_times": {"this_property": ["r²SCAN single point with electric field gradients, 2 runs (14 atoms): 13 s (360 k-points) and 23 s (750 k-points) on 16 vCPUs (AMD EPYC).", "r²SCAN single point (14 atoms, 360 k-points): 21 s on 16 vCPUs (AMD EPYC).", "Together these used 15 vCPU-minutes."]}}